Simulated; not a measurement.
{"series": "A molecule breaks one of a surface atom's bonds (the etchant: HX; the proton's relay: H₂O; the surface: α-cristobalite SiO₂(101) with 4.9 X per nm²; the site: 1; the bond: to *O (a back bond); the atom's end groups: X₃; the atom's bonds to the solid: 1; the earlier steps: 2 × HX)", "what_changes": "the halogen X", "about": "These values are gathered from the members' own records, and the series may have further members that aren't given here. A pair of members is compared in the methods that have both. The methods disagree on it if two put it in opposite orders, each by more than any stated margin, and it's otherwise too close to tell if one is within that margin. Signs are counted likewise. A percentage is null where the mean size is within the margin. Agreement between methods doesn't show that they're right.", "quantities": [{"quantity": "the adsorption energy, in eV", "methods_and_checks": ["Plane-wave PAW DFT on slabs in VASP 6.6.1, with no zero-point terms. A learned potential proposed the structures, r²SCAN+rVV10 converged them, and any other method is a single point on those. Where 17 saddles from the same search were set against experiments, mostly for small molecules on silicon and metals, r²SCAN+rVV10's energy from the gas was off by 0.38 eV on average (70% of their mean size), and too low in 16. Against seven measured activation energies of eliminations from silanes, halodisilanes and germanes in the gas, r²SCAN+rVV10 with zero-point terms was off by 0.18 eV on average (8%), and missed our mark on the changes between like reactions (0.28 eV off, or about 100% of their mean size). On those molecules ωB97M-V (7%) and CCSD(T) (5%) met our marks. The highest step of one atom's removal didn't predict the measured activation energies of eight whole etches of Si and SiO₂, and missed our mark. Three of those, all by halogens or their atoms, had a stage for which no path to a stable product was found, and the other five were off by 0.8 eV on average (about 80%). These checks, and any counts of repeated searches, are from calculations in our DFT code, another code. The quickest 26 of 28 steps that were searched afresh in both codes had the same sort of outcome, though in one a search found only a part of the path. Their r²SCAN+rVV10 barriers and other energies differed by a mean 0.018 eV (under 2%), and by at most 0.05 eV but for two reaction energies (0.13 and 0.28 eV), whose searches probably found different products. The other 2 weren't compared. RPBE has no dispersion term, so can put a state that dispersion binds, as it does a large adsorbed molecule, far too high. The methods' agreement is therefore also counted without it. A value “on a cluster” is a hybrid's on the slab, corrected to the named method on a cluster that is cut from it, and so isn't independent of that hybrid's."], "members": [{"member": "F", "note": "Its own record lists a doubt. Its path starts with one bond already parted, for which no saddle was located.", "r²SCAN+rVV10": -1.24, "CCSD(T) on a cluster": -0.93, "HSE06-D3(BJ)": -1.02, "rev-vdW-DF2": -1.06, "RPBE": -0.27, "ωB97M-V on a cluster": -0.98}, {"member": "Cl", "r²SCAN+rVV10": -0.71, "CCSD(T) on a cluster": -0.55, "HSE06-D3(BJ)": -0.62, "rev-vdW-DF2": -0.63, "RPBE": 0.19, "ωB97M-V on a cluster": -0.58}], "agreement": {"margin": 0.03, "all methods but CCSD(T) on a cluster and RPBE and ωB97M-V on a cluster": {"on_each_member's_sign": {"agree": 2, "disagree": 0}, "on_each_pair's_order": {"agree": 1, "disagree": 0}}, "all methods": {"on_each_member's_sign": {"agree": 1, "disagree": 1}, "on_each_pair's_order": {"agree": 1, "disagree": 0}}, "HSE06-D3(BJ) against r²SCAN+rVV10": {"on_each_member's_sign": {"agree": 2, "disagree": 0}, "on_each_pair's_order": {"agree": 1, "disagree": 0}, "mean_difference": 0.155, "mean_absolute_difference_as_percent_of_the_mean_size": 15.9, "mean_absolute_difference_in_changes_between_members_as_percent_of_their_mean_size": 24.5}, "rev-vdW-DF2 against r²SCAN+rVV10": {"on_each_member's_sign": {"agree": 2, "disagree": 0}, "on_each_pair's_order": {"agree": 1, "disagree": 0}, "mean_difference": 0.13, "mean_absolute_difference_as_percent_of_the_mean_size": 13.3, "mean_absolute_difference_in_changes_between_members_as_percent_of_their_mean_size": 18.9}, "CCSD(T) on a cluster against r²SCAN+rVV10": {"on_each_member's_sign": {"agree": 2, "disagree": 0}, "on_each_pair's_order": {"agree": 1, "disagree": 0}, "mean_difference": 0.235, "mean_absolute_difference_as_percent_of_the_mean_size": 24.1, "mean_absolute_difference_in_changes_between_members_as_percent_of_their_mean_size": 28.3}, "RPBE against r²SCAN+rVV10": {"on_each_member's_sign": {"agree": 1, "disagree": 1}, "on_each_pair's_order": {"agree": 1, "disagree": 0}, "mean_difference": 0.935, "mean_absolute_difference_as_percent_of_the_mean_size": 95.9, "mean_absolute_difference_in_changes_between_members_as_percent_of_their_mean_size": 13.2}, "ωB97M-V on a cluster against r²SCAN+rVV10": {"on_each_member's_sign": {"agree": 2, "disagree": 0}, "on_each_pair's_order": {"agree": 1, "disagree": 0}, "mean_difference": 0.195, "mean_absolute_difference_as_percent_of_the_mean_size": 20.0, "mean_absolute_difference_in_changes_between_members_as_percent_of_their_mean_size": 24.5}}}, {"quantity": "the reaction energy, in eV", "methods_and_checks": ["Plane-wave PAW DFT on slabs in VASP 6.6.1, with no zero-point terms. A learned potential proposed the structures, r²SCAN+rVV10 converged them, and any other method is a single point on those. Where 17 saddles from the same search were set against experiments, mostly for small molecules on silicon and metals, r²SCAN+rVV10's energy from the gas was off by 0.38 eV on average (70% of their mean size), and too low in 16. Against seven measured activation energies of eliminations from silanes, halodisilanes and germanes in the gas, r²SCAN+rVV10 with zero-point terms was off by 0.18 eV on average (8%), and missed our mark on the changes between like reactions (0.28 eV off, or about 100% of their mean size). On those molecules ωB97M-V (7%) and CCSD(T) (5%) met our marks. The highest step of one atom's removal didn't predict the measured activation energies of eight whole etches of Si and SiO₂, and missed our mark. Three of those, all by halogens or their atoms, had a stage for which no path to a stable product was found, and the other five were off by 0.8 eV on average (about 80%). These checks, and any counts of repeated searches, are from calculations in our DFT code, another code. The quickest 26 of 28 steps that were searched afresh in both codes had the same sort of outcome, though in one a search found only a part of the path. Their r²SCAN+rVV10 barriers and other energies differed by a mean 0.018 eV (under 2%), and by at most 0.05 eV but for two reaction energies (0.13 and 0.28 eV), whose searches probably found different products. The other 2 weren't compared. RPBE has no dispersion term, so can put a state that dispersion binds, as it does a large adsorbed molecule, far too high. The methods' agreement is therefore also counted without it. A value “on a cluster” is a hybrid's on the slab, corrected to the named method on a cluster that is cut from it, and so isn't independent of that hybrid's."], "members": [{"member": "F", "note": "Its own record lists a doubt.", "r²SCAN+rVV10": -0.13, "CCSD(T) on a cluster": -0.11, "HSE06-D3(BJ)": -0.1, "rev-vdW-DF2": -0.17, "RPBE": -0.53, "ωB97M-V on a cluster": -0.12}, {"member": "Cl", "r²SCAN+rVV10": 0.4, "CCSD(T) on a cluster": 0.55, "HSE06-D3(BJ)": 0.44, "rev-vdW-DF2": 0.35, "RPBE": -0.55, "ωB97M-V on a cluster": 0.49}], "agreement": {"margin": 0.03, "all methods but CCSD(T) on a cluster and RPBE and ωB97M-V on a cluster": {"on_each_member's_sign": {"agree": 2, "disagree": 0}, "on_each_pair's_order": {"agree": 1, "disagree": 0}}, "all methods": {"on_each_member's_sign": {"agree": 1, "disagree": 1}, "on_each_pair's_order": {"agree": 0, "disagree": 0, "too_close_to_tell": 1}}, "HSE06-D3(BJ) against r²SCAN+rVV10": {"on_each_member's_sign": {"agree": 2, "disagree": 0}, "on_each_pair's_order": {"agree": 1, "disagree": 0}, "mean_difference": 0.035, "mean_absolute_difference_as_percent_of_the_mean_size": 13.2, "mean_absolute_difference_in_changes_between_members_as_percent_of_their_mean_size": 1.9}, "rev-vdW-DF2 against r²SCAN+rVV10": {"on_each_member's_sign": {"agree": 2, "disagree": 0}, "on_each_pair's_order": {"agree": 1, "disagree": 0}, "mean_difference": -0.045, "mean_absolute_difference_as_percent_of_the_mean_size": 17.0, "mean_absolute_difference_in_changes_between_members_as_percent_of_their_mean_size": 1.9}, "CCSD(T) on a cluster against r²SCAN+rVV10": {"on_each_member's_sign": {"agree": 2, "disagree": 0}, "on_each_pair's_order": {"agree": 1, "disagree": 0}, "mean_difference": 0.085, "mean_absolute_difference_as_percent_of_the_mean_size": 32.1, "mean_absolute_difference_in_changes_between_members_as_percent_of_their_mean_size": 24.5}, "RPBE against r²SCAN+rVV10": {"on_each_member's_sign": {"agree": 1, "disagree": 1}, "on_each_pair's_order": {"agree": 0, "disagree": 0, "too_close_to_tell": 1}, "mean_difference": -0.675, "mean_absolute_difference_as_percent_of_the_mean_size": 254.7, "mean_absolute_difference_in_changes_between_members_as_percent_of_their_mean_size": 103.8}, "ωB97M-V on a cluster against r²SCAN+rVV10": {"on_each_member's_sign": {"agree": 2, "disagree": 0}, "on_each_pair's_order": {"agree": 1, "disagree": 0}, "mean_difference": 0.05, "mean_absolute_difference_as_percent_of_the_mean_size": 18.9, "mean_absolute_difference_in_changes_between_members_as_percent_of_their_mean_size": 15.1}}}]}